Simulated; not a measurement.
{"formula": "NiIr2", "space_group": "Immm", "property": "surface energy and work function", "of": {"face": "(1 1 0)", "termination": "NiIr2, with NiIr2 at 2.18 Å beneath it as cut"}, "method": {"name": "r²SCAN on a slab", "program": "dft", "known_error": "In our r²SCAN tests, work functions were 0.2 eV too low on average and up to 0.7 (37 faces of 16 crystals), and five elements' mean surface energies within 21% of measurement; compounds' are untested."}, "notes": ["The slab has no spin, so any moment that Ni would take up at the face is left out.", "The surface stress is rough: in our test on one face of a metal, it went from 0.8 to 1.9 N/m with the mesh and the thickness.", "The cut breaks 22.3 Ir–Ir (2.65 to 2.70 Å), 22.3 Ni–Ir (2.63 Å) and 5.6 Ni–Ni (2.70 Å) bonds per nm², for the two new faces together.", "The slab is bare and stoichiometric. A learned potential (PET-OMat) chose its cut and starting positions, from which r²SCAN relaxed it. A reconstruction may have been missed, and no other thickness was tried.", "The values leave out spin–orbit coupling."], "structure": {"cell": {"a": 2.703, "b": 3.687, "c": 7.849}, "sites": [["Ni", "2a", 0, 0, 0], ["Ir", "4i", 0, 0, 0.3348]], "relaxed_in": "r²SCAN", "starting_structure": "a calculated one, made by putting other elements into a structure from the Materials Project or the Crystallography Open Database and relaxing it with the learned potential PET-OMat", "slab": {"atoms": 21, "thickness_A": 15.3, "surface_cell": {"a": 4.54, "b": 4.54, "gamma": 119.6}}}, "values": {"surface_energy_J_per_m2": 2.32, "work_function_eV": 5.43, "tensile_surface_stress_averaged_over_directions_N_per_m": 4.3, "outer_atoms_move_out_from_slab_middle_A": {"Ni": -0.02, "Ir": -0.05}}, "ground_state": {"method": "r²SCAN", "program": "dft", "energy_above_hull_meV_per_atom": 7, "magnetic_order": "none"}, "run_times": {"this_property": ["The learned potential PET-OMat, first guess at the structure, which DFT may not use (3 atoms): 8 s on 4 vCPUs (Intel Xeon).", "The learned potential PET-OMat, screening and relaxations of candidate slabs, 3 runs (at most 112 atoms): from 26 s (1 face) to 94 s (13 faces) on 16 vCPUs (AMD EPYC), summing to 2.4 min.", "r²SCAN relaxation in a fixed cell (21 atoms, 64 k-points, cell with vacuum, 4 steps): 50 s on 4 vCPUs (AMD EPYC 9R45).", "r²SCAN single point, 3 runs: from 12 s (6 atoms, 2,800 k-points) to 26 s (6 atoms, 2,720 k-points) on 16 vCPUs (AMD EPYC), summing to 61 s.", "r²SCAN single point (3 atoms, 4,320 k-points): 21 s on 4 vCPUs (Intel Xeon 6975P-C).", "r²SCAN relaxation in a fixed cell, 4 runs (cell with vacuum): from 26 s (12 atoms, 140 k-points, 4 steps) to 74 s (30 atoms, 70 k-points, 4 steps) on 16 vCPUs (Intel Xeon), summing to 3.0 min.", "r²SCAN single point, 3 runs: from 46 s (3 atoms, 4,800 k-points) to 73 s (12 atoms, 300 k-points, cell with vacuum) on 4 vCPUs (Intel Xeon), summing to 2.8 min.", "r²SCAN single point, 3 runs (cell with vacuum): from 29 s (24 atoms, 160 k-points) to 84 s (15 atoms, 240 k-points) on 16 vCPUs, summing to 2.7 min.", "Together these used 2.7 vCPU-hours.", "These runs were for 5 cuts of its faces together."]}}